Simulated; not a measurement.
{"material": "amorphous As₂₉Ag₂₂Ge₁₉Se₃₀", "nominal_atomic_percent": {"Ag": 22.0, "As": 29.0, "Ge": 19.0, "Se": 30.0}, "how_its_cells_were_made": "The learned potential PET-MAD-S 1.6 cooled 6 melts of about 100 atoms (starting temperature 900 to 1100 K) at 7.4 to 8.7 K/ps, under 1 GPa and with its pressure corrected to DFT's, to 45% of their starting temperature, and then to 300 K in a few ps. VASP, in r²SCAN+rVV10 without spin, then relaxed each glass's atoms and volume at 0 K. The melts were cooled under a load, which was chosen to bring six trial glasses near their measured densities. So fast a quench leaves more disorder than a real glass has, and the composition may really crystallise or unmix.", "cell": "Number 1 of 6. One cell's values scatter about the glass's.", "atoms_in_the_cell": {"Ag": 22, "As": 28, "Ge": 19, "Se": 30}, "structure": {"method": "A learned potential's quench, last relaxed in r²SCAN+rVV10 by our DFT code.", "cubic_cell_side_angstrom": 13.283, "positions_angstrom": {"Ag": [[10.39, 0.94, 10.78], [0.14, 8.95, 1.73], [9.5, 10.39, 9.25], [9.04, 9.61, 4.06], [10.57, 1.11, 5.23], [6.28, 5.43, 10.9], [3.38, 6.4, 6.17], [2.82, 1.79, 8.18], [0.69, 0.49, 10.91], [11.04, 5.37, 0.07], [7.45, 2.22, 7.62], [10.8, 12.06, 6.98], [1.19, 11.5, 9.29], [1.98, 2.1, 0.46], [2.45, 10.68, 0.89], [8.19, 5.24, 12.78], [11.33, 9.03, 11.08], [8.67, 3.23, 10.65], [9.76, 7.73, 8.45], [1.63, 7.82, 7.81], [12.29, 4.35, 2.45], [7.87, 11.63, 7.33]], "As": [[7.44, 1.87, 12.39], [3.33, 9.46, 3.14], [10.23, 2.11, 1.91], [5.99, 9.04, 0.44], [1.58, 6.89, 11.26], [0.26, 2.43, 3.84], [2.72, 2.45, 4.44], [13.2, 3.65, 13.03], [4.01, 9.07, 12.52], [3.05, 3.73, 2.34], [4.15, 7.19, 2.37], [0.31, 3.07, 10.64], [9.27, 5.57, 7.18], [11.28, 9.53, 7.44], [9.27, 4.37, 1.66], [5.21, 11.5, 8.09], [4.86, 9.85, 9.88], [0.12, 13.21, 3.52], [4.01, 6.96, 11.2], [6.89, 4.88, 7.39], [0.51, 6.41, 1.85], [2.33, 5.9, 3.52], [5.51, 10.51, 3.81], [11.36, 1.93, 12.98], [5.6, 9.01, 5.76], [7.42, 7.89, 12.15], [9.97, 3.57, 8.42], [9.17, 5.57, 3.9]], "Ge": [[8.58, 0.45, 0.91], [4.38, 0.17, 9.47], [11.28, 8.75, 5.02], [7.41, 0.67, 4.41], [6.58, 0.2, 10.75], [12.15, 11.39, 13.25], [4.1, 12.23, 4.91], [5.09, 2.9, 9.72], [5.92, 7.22, 4.12], [0.53, 1.1, 7.3], [2.59, 0.18, 3.39], [12.01, 4.5, 9.41], [4.04, 7.76, 8.84], [1.68, 4.9, 9.77], [7.3, 9.79, 10.43], [9.14, 5.75, 10.08], [5.83, 3.74, 12.9], [2.33, 8.85, 5.45], [8.98, 10.99, 0.51]], "Se": [[2.02, 5.78, 0.09], [0.46, 9.83, 12.53], [11.17, 10.73, 1.99], [5.46, 0.72, 5.82], [5.66, 5.15, 5.28], [11.49, 6.32, 10.91], [3.53, 4.34, 8.35], [10.36, 11.64, 11.67], [3.0, 11.29, 6.91], [13.17, 9.34, 8.94], [12.46, 2.7, 5.95], [7.99, 7.48, 2.83], [0.24, 9.39, 4.34], [8.38, 2.68, 5.13], [0.29, 5.4, 7.82], [9.07, 12.26, 4.82], [0.09, 12.49, 5.81], [3.78, 2.96, 11.83], [3.31, 13.18, 1.18], [13.11, 0.3, 0.17], [8.35, 0.23, 9.07], [11.42, 6.28, 4.5], [12.2, 0.16, 8.85], [6.75, 11.53, 12.12], [6.34, 6.89, 8.68], [9.56, 8.38, 13.15], [2.9, 12.44, 11.03], [5.42, 4.06, 2.01], [6.55, 0.47, 2.26], [7.87, 9.15, 6.45]]}}, "density": {"method": "The volume that VASP's r²SCAN+rVV10 gave after the learned potential's quench.", "known_error": "It was about 4% under the measured density in 32 chalcogenide glasses and films.", "g_per_cm3": 5.82}, "thermal_conductivity": {"method": "Calculated by the harmonic theory of Allen and Feldman, in r²SCAN+rVV10 without spin, by our plane-wave PAW DFT code. That relaxed the cell's atoms again at its volume, to 0.003 eV/Å, and found its force constants by perturbation theory, at 420 eV and Γ. They were interpolated to 4×4×4 wavevectors. The long-ranged forces of the Born charges are left out in this cell, where the filled and empty levels at that k-point, which may be a defect's, lie within 0.5 eV, and the levels there are smeared by 0.05 eV. A mode's diffusivity sums its couplings to the others by the heat flux, and we gave that sum's delta function a Gaussian's standard deviation of 0.39 meV, which is four spacings of the lower half of the modes. The modes have Bose–Einstein statistics, and the structure is frozen at every temperature. Anharmonicity, the long free paths of sound waves, any electrons' heat and a film's interfaces are left out.", "known_error": "It usually reads low, and it failed its check on changes. For about 35 chalcogenide glasses and films at room temperature, it gave a median of about 0.75 of the measured value, and 0.6 to 1.15 for eight in ten. Most bulk selenides read about 0.7, as did Ge₂Sb₂Te₅, the best-measured film, while one laboratory's films and two Te-rich glasses mostly read high. It followed the changes among bulk Ge–Ga–Se glasses, but among like tellurides it did worse than assuming none. Other temperatures are unchecked, and many such glasses soften or crystallise below 600 K.", "at_300_k_w_per_m_k": 0.215, "along_x_y_and_z_at_300_k_w_per_m_k": [0.233, 0.218, 0.194], "by_temperature_w_per_m_k": {"100 K": 0.193, "150 K": 0.206, "200 K": 0.211, "250 K": 0.213, "300 K": 0.215, "400 K": 0.216, "500 K": 0.217, "600 K": 0.217}}, "run_times": ["r²SCAN+rVV10 relaxation, perturbation theory and Allen–Feldman sums in our DFT code (99 atoms): 2,847 s on 16 vCPUs (AMD EPYC)."]}